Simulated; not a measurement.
{"formula": "CaNiAs", "space_group": "I4_1md", "property": "plasma frequency and Fermi velocity", "method": {"name": "r²SCAN", "program": "The DFT code and BoltzTraP2 26.3.1", "known_error": "In our tests on 28 metals, its plasma frequencies missed the measured ones by 13% in the median and were mostly too high, most of all in the magnets Fe and FeSn, at 1.7 and 2.6 times the measured."}, "notes": ["BoltzTraP2 interpolated the bands from 525 irreducible k-points. The sums over the Fermi surface are at 300 K, without spin–orbit coupling. The plasma frequency is Drude's, unscreened. All electrons are taken to have one mean free path λ, which isn't calculated. Correlations that make electrons heavier are left out."], "structure": {"cell": {"a": 4.063, "c": 13.806}, "sites": [["Ca", "4a", 0, 0, 0], ["Ni", "4a", 0, 0, 0.4149], ["As", "4a", 0, 0, 0.5826]], "relaxed_in": "r²SCAN", "starting_structure": "a calculated one from the Open Quantum Materials Database"}, "values": {"plasma_frequency_eV": 3.77, "rms_fermi_velocity_1e5_m_per_s": 4.71, "resistivity_times_mean_free_path_1e-16_ohm_m2": 16.6, "lowest_plasma_frequency_eV": 3.77, "highest_plasma_frequency_eV": 3.78, "resistivity_times_mean_free_path_along_best_axis_1e-16_ohm_m2": 15.5, "resistivity_times_mean_free_path_along_worst_axis_1e-16_ohm_m2": 19.3}, "ground_state": {"method": "r²SCAN", "program": "dft", "energy_above_hull_meV_per_atom": 6, "magnetic_order": "none"}, "notes_on_the_results": {"notes": ["The plasma frequency is 3.78 eV in the ab plane and 3.77 along c, with a root mean square of 3.77. On their own k-mesh, these sums have 0.47 states per eV and atom at the Fermi level.", "The resistivity times λ is 15.5 × 10⁻¹⁶ Ω m² in the ab plane and 19.3 along c, with a harmonic mean of 16.6.", "The remaining notes are on the crystal's structure and ground state.", "The crystal lies 6 meV per atom above another structure of this formula, one from our own calculations in space group P6_3/mmc."]}, "run_times": {"this_property": ["r²SCAN single point with band energies, 2 runs (6 atoms, 400 k-points): 32 s (bands at 87 k-points) and 34 s (bands at 180 k-points) on 4 vCPUs (Intel Xeon).", "r²SCAN single point with band energies, 3 runs (6 atoms, 400 k-points): from 8 s (bands at 525 k-points) to 10 s (bands at 320 k-points) on 16 vCPUs (AMD EPYC), summing to 27 s.", "BoltzTraP2, band interpolation and Boltzmann transport, 3 runs (6 atoms, 5 bands): from 4 s (87 irreducible k-points) to 4 s (525 irreducible k-points) on 4 vCPUs (AMD EPYC), summing to 12 s.", "Together these used 12 vCPU-minutes."]}}